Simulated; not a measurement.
{"material": "amorphous SiO₂/largely crystalline HfO₂ with an oxide layer of 75% W and 25% Y", "family": "dipole layers between amorphous silica and largely crystalline hafnia", "design": {"dopant": "Y", "codopant": "W", "share": 75}, "added_cations_1e14_per_cm2": {"W": 5.44, "Y": 1.81}, "method": "Learned potentials made this structure. NEP89 quenched the two films, and PET-MAD relaxed them, and then, with every mass set to 25 u, melted the middle of the stack at 5000 K, held it at 3200 K for 4.5 ps, cooled it to 1400 K in 9 ps and then to 100 K, and relaxed it. r²SCAN at 500 eV (PAW, Γ point, dipole correction) then relaxed it for up to 12 steps, towards 0.12 eV/Å. Atoms tagged 0 stayed where the potentials put them, and those tagged 2 moved as one body. The undoped stacks' and crystalline oxides' values were calculated beforehand in the DFT code, with the same PAW files. A threshold shift is the vacuum step of a blank, which is the same stack with a layer of HfO₂, less this stack's.", "check_against_measurements": "This method missed its check: for six elements, differences between mean shifts were 0.32 V off, where 0.25 was allowed and predicting no change gives 0.44. That supports a large change's direction, and not its size. The other quantities are unchecked. No measured shift was compared for W. Measured with Y alone, in other stacks: −0.14 V for 0.1 nm of its oxide, and −0.22 V for 0.7 nm (Zheng et al., IEEE Transactions on Electron Devices, 2022).", "limits": "There is no silicon channel, gate metal or fixed charge, and the layer was put at the interface by hand. The potentials have no explicit long-range electrostatics. PET-MAD's energies favour large dipoles more than r²SCAN's do, so it probably exaggerates differences between layers. The slab's free faces can set its gap. The melt's height is fixed by an assumed volume for each oxide, which the added thickness mostly repeats.", "note": "This is one small glass. Its step scatters from glass to glass by 0.6 to 1.2 V, depending on the layer, so only the mean of many is a prediction. A state's shares are as the DFT code divides it among the atoms, and another division would give other shares.", "zero_of_the_shifts": "The blank only adds HfO₂ to HfO₂, which should shift nothing, yet its vacuum step lies 0.26 ± 0.05 V from that of the stack with no layer, for an unknown cause. So the zero of these shifts is unsure by about that much, and those from the blank were mostly more negative than the measured ones. This layer's mean shift is negative from the blank and positive from the stack with no layer, so the calculation doesn't show which way it moves a threshold.", "threshold_shift_of_all_cells_V": {"mean": -0.235, "standard_error": 0.076, "cells": 127, "mean_from_the_stack_with_no_layer": 0.027}, "r2SCAN": {"vacuum_step_hafnia_less_silica_eV": -0.982, "slab_gap_eV": 3.27, "highest_filled_state_shares": {"O": 0.94, "Si": 0.0, "Hf": 0.05, "Y": 0.0, "W": 0.0}, "lowest_empty_state_shares": {"O": 0.38, "Si": 0.0, "Hf": 0.09, "Y": 0.01, "W": 0.52}, "threshold_shift_V": 0.098, "largest_force_left_eV_per_angstrom": 0.078, "dopants": {"W": {"effective_coordination_number": 4.36, "oxygen_bond_angstrom": 1.831, "share_of_its_oxygens_on_Si": 0.07, "share_of_its_oxygens_on_Hf": 0.56}, "Y": {"effective_coordination_number": 5.27, "oxygen_bond_angstrom": 2.249, "share_of_its_oxygens_on_Si": 0.0, "share_of_its_oxygens_on_Hf": 0.45}}, "Si_O_Si_bridges": 47, "oxygens_on_one_Si": 2, "O_O_bonds": 0}, "structure_from_the_learned_potentials": {"cell_angstrom": [10.5, 10.5, 30.0], "elements": "O Si O O O O Si O O O Si O O Si O O Si Si Si O O Si O O O Si Si O Si O O O Si O O Si Si O O Si O Si O Si O O O O Si Si O O Si O O Si O O Si O O O O O O O Si O O O Si O O O Hf O O O O O Hf O O Hf O O Hf O O O Hf O O O Hf O O O Hf O Hf O O O O O O O O O O O Hf O O Hf Hf Hf O O Hf O O Hf Hf Hf Hf Hf Hf Hf O O O Hf Hf Hf O O O O O O Hf O O O O O O O Y O O W Y O O W W W O O O W W O O O O O O O O", "tags": "01001000101100110111010010110011010010011000100000010010000101110110111111221222111211221221211221211122211212222211212222212122211111112111121211111111111111111111111111111", "positions_angstrom": [[7.891, 5.193, 6.162], [9.362, 1.76, 10.214], [6.822, 0.282, 7.892], [1.609, 0.13, 7.843], [1.752, 2.102, 10.059], [0.536, 1.276, 5.721], [8.693, 3.921, 6.826], [8.406, 7.182, 7.864], [3.541, 8.982, 11.606], [0.491, 7.145, 7.756], [8.803, 4.652, 9.946], [7.828, 1.706, 9.705], [2.058, 3.404, 5.212], [9.74, 7.282, 8.802], [9.622, 6.091, 9.956], [7.049, 8.882, 9.748], [4.563, 2.6, 8.101], [2.371, 7.939, 11.195], [3.397, 5.196, 12.403], [7.262, 4.862, 10.458], [5.439, 8.671, 7.596], [9.998, 9.326, 11.026], [3.94, 5.146, 5.074], [1.858, 6.798, 5.483], [2.585, 4.847, 9.403], [4.308, 0.776, 5.772], [5.963, 5.773, 10.85], [0.951, 8.706, 11.475], [6.03, 9.64, 8.746], [7.02, 7.79, 5.689], [6.096, 9.58, 12.115], [4.241, 0.955, 12.122], [7.302, 1.797, 8.158], [9.859, 8.737, 9.504], [4.41, 7.724, 5.328], [0.564, 7.515, 6.16], [7.165, 8.566, 11.336], [9.622, 7.086, 5.532], [4.414, 2.258, 5.024], [2.736, 3.417, 10.201], [9.821, 0.472, 11.132], [1.221, 1.483, 8.645], [6.127, 2.892, 8.199], [3.434, 6.524, 5.81], [4.965, 5.153, 11.97], [3.928, 3.719, 7.146], [5.436, 10.142, 5.415], [4.317, 1.161, 7.364], [8.194, 6.815, 6.283], [3.628, 3.622, 5.558], [8.135, 2.38, 6.874], [2.599, 6.566, 12.039], [0.884, 2.815, 6.142], [3.536, 6.479, 7.42], [10.128, 1.436, 8.826], [1.424, 10.497, 6.221], [8.848, 4.271, 8.387], [2.868, 0.084, 5.484], [5.616, 8.594, 5.979], [9.504, 3.347, 10.712], [0.703, 9.109, 5.902], [6.594, 7.086, 11.558], [2.737, 3.845, 11.759], [4.93, 10.273, 9.779], [10.112, 3.799, 6.053], [4.091, 2.75, 9.624], [3.43, 6.2, 8.998], [1.507, 2.741, 7.658], [4.97, 6.099, 9.589], [8.69, 8.748, 11.824], [4.691, 10.077, 11.37], [2.646, 7.477, 9.658], [4.994, 10.053, 20.224], [6.462, 6.044, 21.363], [10.101, 0.632, 23.447], [8.354, 10.016, 23.16], [10.023, 0.52, 21.331], [6.602, 9.694, 24.972], [8.352, 7.292, 22.968], [8.349, 2.042, 22.961], [0.172, 4.733, 19.916], [5.963, 3.378, 20.719], [5.646, 8.338, 17.046], [4.85, 8.546, 24.549], [10.145, 6.216, 21.359], [1.692, 3.353, 19.653], [1.35, 8.548, 24.553], [1.35, 4.77, 23.163], [7.723, 6.96, 18.715], [4.85, 10.017, 23.157], [8.35, 3.293, 24.547], [5.052, 4.185, 15.788], [8.351, 4.767, 23.16], [2.854, 8.639, 21.13], [8.249, 6.916, 20.751], [3.102, 2.001, 24.916], [3.105, 7.252, 24.925], [6.999, 8.611, 20.976], [6.601, 5.881, 23.451], [7.155, 2.295, 17.041], [5.1, 2.438, 16.82], [9.881, 10.148, 17.143], [4.848, 4.769, 23.161], [6.597, 7.253, 24.92], [6.6, 2.001, 24.914], [5.54, 5.024, 18.338], [1.394, 6.34, 19.556], [4.847, 7.294, 22.965], [3.459, 5.806, 21.318], [4.848, 2.043, 22.96], [10.097, 2.0, 24.919], [1.35, 10.018, 23.16], [3.1, 0.632, 23.445], [1.347, 7.296, 22.97], [9.537, 8.516, 20.499], [8.142, 2.936, 20.888], [8.352, 8.546, 24.551], [5.007, 5.176, 20.335], [3.099, 9.694, 24.973], [1.347, 2.045, 22.963], [4.849, 3.293, 24.546], [10.102, 9.692, 24.976], [10.098, 7.25, 24.929], [1.078, 7.881, 20.728], [10.1, 5.883, 23.454], [1.132, 1.725, 20.76], [1.349, 3.296, 24.549], [6.602, 0.63, 23.445], [3.099, 5.884, 23.453], [8.278, 10.122, 20.445], [6.843, 6.125, 16.214], [3.045, 1.168, 21.29], [6.863, 0.953, 21.34], [1.283, 2.823, 17.589], [4.955, 1.545, 20.738], [5.285, 10.041, 18.225], [6.6, 4.442, 24.974], [8.508, 4.746, 20.07], [10.152, 3.16, 21.165], [3.319, 3.307, 17.376], [5.032, 1.636, 18.733], [10.1, 4.441, 24.976], [4.761, 8.236, 21.065], [3.098, 4.442, 24.976], [1.758, 1.057, 16.489], [3.863, 2.203, 14.891], [3.294, 9.915, 18.093], [3.875, 9.825, 14.354], [9.737, 7.478, 16.384], [1.64, 0.96, 13.47], [5.999, 9.419, 15.067], [10.316, 9.388, 14.331], [1.65, 8.748, 16.305], [6.267, 6.627, 17.73], [1.041, 6.832, 17.419], [1.032, 8.738, 18.837], [7.883, 0.068, 15.895], [3.31, 0.909, 13.771], [1.588, 10.042, 17.51], [9.228, 9.003, 15.579], [0.239, 4.643, 17.935], [3.021, 6.071, 16.63], [8.548, 1.674, 19.371], [3.239, 4.548, 15.762], [8.477, 1.134, 17.434], [7.427, 10.187, 18.551], [5.283, 0.476, 16.418], [9.807, 2.228, 17.054], [1.566, 3.836, 15.735], [1.041, 1.023, 18.88], [7.787, 8.369, 14.648], [3.259, 5.085, 13.988], [4.972, 7.2, 19.407]]}, "structure_after_r2SCAN": {"cell_angstrom": [10.5, 10.5, 30.0], "elements": "O Si O O O O Si O O O Si O O Si O O Si Si Si O O Si O O O Si Si O Si O O O Si O O Si Si O O Si O Si O Si O O O O Si Si O O Si O O Si O O Si O O O O O O O Si O O O Si O O O Hf O O O O O Hf O O Hf O O Hf O O O Hf O O O Hf O O O Hf O Hf O O O O O O O O O O O Hf O O Hf Hf Hf O O Hf O O Hf Hf Hf Hf Hf Hf Hf O O O Hf Hf Hf O O O O O O Hf O O O O O O O Y O O W Y O O W W W O O O W W O O O O O O O O", "tags": "01001000101100110111010010110011010010011000100000010010000101110110111111221222111211221221211221211122211212222211212222212122211111112111121211111111111111111111111111111", "positions_angstrom": [[7.891, 5.193, 6.162], [9.363, 1.752, 10.218], [6.822, 0.282, 7.892], [1.609, 0.13, 7.843], [1.761, 2.091, 10.056], [0.536, 1.276, 5.721], [8.693, 3.921, 6.826], [8.406, 7.182, 7.864], [3.547, 8.952, 11.603], [0.491, 7.145, 7.756], [8.806, 4.648, 9.946], [7.83, 1.706, 9.702], [2.058, 3.404, 5.212], [9.74, 7.282, 8.802], [9.626, 6.088, 9.95], [7.055, 8.878, 9.735], [4.563, 2.6, 8.101], [2.377, 7.9, 11.22], [3.409, 5.159, 12.439], [7.264, 4.851, 10.455], [5.439, 8.671, 7.596], [10.005, 9.307, 11.033], [3.94, 5.146, 5.074], [1.858, 6.798, 5.483], [2.584, 4.827, 9.397], [4.308, 0.776, 5.772], [5.961, 5.753, 10.848], [0.95, 8.664, 11.481], [6.03, 9.64, 8.746], [7.02, 7.79, 5.689], [6.098, 9.566, 12.095], [4.229, 0.926, 12.132], [7.302, 1.797, 8.158], [9.863, 8.734, 9.505], [4.41, 7.724, 5.328], [0.564, 7.515, 6.16], [7.162, 8.555, 11.322], [9.622, 7.086, 5.532], [4.414, 2.258, 5.024], [2.743, 3.406, 10.206], [9.827, 0.455, 11.126], [1.221, 1.483, 8.645], [6.127, 2.892, 8.199], [3.434, 6.524, 5.81], [4.971, 5.132, 11.975], [3.928, 3.719, 7.146], [5.436, 10.142, 5.415], [4.317, 1.161, 7.364], [8.194, 6.815, 6.283], [3.628, 3.622, 5.558], [8.135, 2.38, 6.874], [2.619, 6.54, 12.086], [0.884, 2.815, 6.142], [3.536, 6.479, 7.42], [10.129, 1.437, 8.827], [1.424, 10.497, 6.221], [8.848, 4.271, 8.387], [2.868, 0.084, 5.484], [5.616, 8.594, 5.979], [9.507, 3.34, 10.707], [0.703, 9.109, 5.902], [6.584, 7.077, 11.536], [2.741, 3.829, 11.763], [4.924, 10.264, 9.779], [10.112, 3.799, 6.053], [4.098, 2.744, 9.626], [3.431, 6.179, 8.998], [1.507, 2.741, 7.658], [4.971, 6.068, 9.58], [8.687, 8.729, 11.812], [4.688, 10.059, 11.372], [2.642, 7.439, 9.682], [5.015, 9.933, 20.298], [6.486, 5.93, 21.445], [10.124, 0.523, 23.525], [8.376, 9.907, 23.238], [10.033, 0.417, 21.407], [6.624, 9.585, 25.05], [8.375, 7.183, 23.046], [8.372, 1.934, 23.038], [0.161, 4.599, 19.961], [5.974, 3.259, 20.775], [5.692, 8.2, 17.097], [4.873, 8.438, 24.627], [10.175, 6.084, 21.43], [1.68, 3.218, 19.694], [1.373, 8.439, 24.63], [1.372, 4.661, 23.24], [7.797, 6.869, 18.803], [4.873, 9.908, 23.235], [8.373, 3.185, 24.624], [5.073, 4.074, 15.886], [8.374, 4.658, 23.238], [2.866, 8.509, 21.172], [8.274, 6.796, 20.839], [3.125, 1.892, 24.994], [3.128, 7.144, 25.003], [7.025, 8.494, 21.075], [6.624, 5.772, 23.529], [7.169, 2.135, 17.099], [5.118, 2.294, 16.896], [9.875, 9.996, 17.183], [4.871, 4.66, 23.239], [6.62, 7.144, 24.998], [6.622, 1.893, 24.992], [5.591, 4.93, 18.4], [1.385, 6.197, 19.583], [4.87, 7.185, 23.043], [3.505, 5.712, 21.374], [4.871, 1.934, 23.038], [10.12, 1.891, 24.997], [1.373, 9.909, 23.238], [3.123, 0.523, 23.523], [1.37, 7.187, 23.048], [9.565, 8.397, 20.601], [8.168, 2.799, 20.963], [8.375, 8.437, 24.629], [5.051, 5.068, 20.393], [3.122, 9.585, 25.05], [1.37, 1.936, 23.04], [4.872, 3.185, 24.624], [10.125, 9.584, 25.054], [10.121, 7.142, 25.006], [1.098, 7.731, 20.772], [10.123, 5.775, 23.532], [1.149, 1.602, 20.82], [1.372, 3.187, 24.626], [6.625, 0.522, 23.522], [3.122, 5.775, 23.531], [8.297, 9.99, 20.539], [6.993, 5.988, 16.316], [3.064, 1.064, 21.363], [6.888, 0.845, 21.41], [1.285, 2.688, 17.636], [4.972, 1.419, 20.805], [5.294, 9.892, 18.302], [6.622, 4.333, 25.052], [8.516, 4.616, 20.152], [10.17, 3.035, 21.236], [3.32, 3.171, 17.42], [5.034, 1.505, 18.799], [10.123, 4.332, 25.054], [4.779, 8.115, 21.144], [3.121, 4.333, 25.054], [1.775, 0.912, 16.55], [3.88, 2.125, 14.931], [3.309, 9.749, 18.141], [3.883, 9.762, 14.367], [9.732, 7.365, 16.378], [1.643, 0.891, 13.505], [5.985, 9.296, 15.136], [10.288, 9.309, 14.33], [1.647, 8.609, 16.353], [6.354, 6.511, 17.797], [1.015, 6.69, 17.443], [1.026, 8.598, 18.888], [7.867, -0.087, 15.967], [3.314, 0.846, 13.798], [1.596, 9.897, 17.567], [9.219, 8.896, 15.586], [0.218, 4.491, 17.983], [3.012, 5.938, 16.664], [8.589, 1.548, 19.423], [3.259, 4.413, 15.802], [8.496, 0.983, 17.507], [7.437, 10.06, 18.644], [5.268, 0.34, 16.491], [9.819, 2.064, 17.077], [1.587, 3.704, 15.774], [1.063, 0.882, 18.94], [7.773, 8.275, 14.65], [3.301, 4.99, 14.024], [5.051, 7.114, 19.475]]}, "run_times": ["melt and quench of 2 cells with the learned potential PET-MAD, 64 runs (173 atoms): 2,105 to 6,368 s each on 4 vCPUs (AMD EPYC, Intel Xeon).", "r²SCAN relaxation, 128 runs (173 atoms): 142 to 796 s each on 16 vCPUs (AMD EPYC, Intel Xeon).", "HSE06 single point, 4 runs (173 atoms): 520 to 941 s each on 16 vCPUs (AMD EPYC, Intel Xeon)."]}